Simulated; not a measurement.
{"formula": "Ag7VF12", "space_group": "R-3", "property": "phonon spectrum", "method": {"name": "harmonic phonons by finite displacements in r²SCAN", "program": "The DFT code for the forces and phonopy 4.13 for the interpolation, with our own scripts for the force constants and sums"}, "notes": ["The force constants are from frozen waves at 4 distinct wavevectors, on a superlattice that is at least 13 Å across.", "The zone's boundary is listed only where a wave doubles the cell.", "The forces are those of its calculated ferrimagnetic order at 0 K.", "The dispersion's lines are in the reciprocal axes of the conventional cell, and run from Γ up to the wave that doubles the primitive cell. A point with * is interpolated, which is least sure for the lowest branches, and can make a real mode imaginary. Without the LO–TO splitting, its longitudinal modes may be too low at ζ = 0, and any interpolated point is less sure.", "A negative frequency is an imaginary one.", "Wavevectors q are in the reciprocal axes of the conventional cell. After ≡ comes the shortest equivalent one.", "The remaining notes are on the crystal's structure and ground state.", "r²SCAN can choose the wrong magnetic order, or give one to a crystal that really has none."], "caution": "Some of these results are doubtful; see the notes after them.", "structure": {"cell": {"a": 10.376, "c": 9.678}, "sites": [["Ag", "3a", 0, 0, 0], ["Ag", "18f", 0.0684, 0.4419, 0.8198], ["V", "3b", 0, 0, 0.5], ["F", "18f", -0.0506, 0.8368, 0.6052], ["F", "18f", 0.1261, 0.6774, 0.7755]], "relaxed_in": "r²SCAN", "starting_structure": "a calculated one from the Alexandria database"}, "values": {"has_imaginary_modes": null, "most_imaginary_frequency_cm-1": null, "most_imaginary_at": null, "highest_frequency_cm-1": null, "optical_frequencies_at_gamma_cm-1": null, "frequencies_at_zone_boundary_cm-1": null, "dispersion_cm-1": null, "density_of_states": null, "mean_frequency_cm-1": null, "zero_point_energy_meV_per_atom": null, "vibrational_entropy_J_per_K_mol_atoms": null, "isochoric_heat_capacity_J_per_K_mol_atoms": null}, "ground_state": {"method": "r²SCAN", "program": "dft", "energy_above_hull_meV_per_atom": 31, "magnetic_order": "ferrimagnetic", "kind_of_order_is_decided_in_this_method": false}, "notes_on_the_results": {"notes": ["Harmonic force constants are symmetric, but those from this crystal's frozen waves depart from that by up to 1.2 eV/Å², where under 0.01 is usual. So the waves' forces are unsound, perhaps because the electrons didn't keep one state as the atoms moved, and they don't show whether the crystal would distort. None of the spectrum's numbers counts as a value.", "With so small a gap the electrons are smeared by 0.15 eV, as a metal's are, which can put some of them across it.", "The band gap in r²SCAN is too small for Born charges, so the LO–TO splitting is left out near Γ, and the top of each band of modes may be too low. So may the highest frequency, and any gap between the bands may be too wide or not be real.", "There are imaginary modes at 4 of the 4 wavevectors that were calculated. The lowest calculated mode is 429i cm⁻¹ at q = (1/2, 0, 1/2). It has 98% of its kinetic energy on F, and moves the atoms mostly perpendicular to c. F moves furthest.", "The sums over the modes don't count as values, since they need every mode to be real. With every imaginary mode, which is 8.0% of all, taken as a real one of the same size, the sums over the zone give a mean frequency of 187 cm⁻¹, a zero-point energy of 34.9 meV per atom, and at 298 K an entropy of 37.4 and a heat capacity of 22.6 J/(K·mol of atoms). The lowest gap in the spectrum runs from 257 to 276 cm⁻¹.", "In a magnet with a gap, an imaginary mode of over half the spectrum's highest frequency may mean that the electrons' calculated state is itself unstable, or nearly so, to another order of charges or orbitals. Its size may then be far off, and it needn't show that the real crystal distorts.", "The remaining notes are on the crystal's structure and ground state.", "The crystal's relaxation moved far from the starting structure.", "The magnetic order is undecided, since the lowest states are too close to rank with confidence.", "In r²SCAN, a gap as narrow as this crystal's is often half the real one, or less."], "on_the_method": {"known_error": "This calculation's forces are unsound, so the errors that the method had in our tests don't apply to it."}}, "run_times": {"this_property": ["r²SCAN single point, 97 runs (spin-polarised): from 34 s (20 atoms, 160 k-points) to 25 min (40 atoms, 80 k-points) on 16 vCPUs, summing to 18 h.", "phonopy, phonon spectrum and thermal properties from given force constants (20 atoms): 2 s on 4 vCPUs (AMD EPYC).", "phonopy, phonon density of states from given force constants (20 atoms): 2 s on 4 vCPUs (AMD EPYC).", "phonopy, phonon dispersion from given force constants (20 atoms): 2 s on 4 vCPUs (AMD EPYC).", "Together these used 287 vCPU-hours."]}}